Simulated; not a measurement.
{"formula": "Ca3ScTa3N8", "space_group": "R-3m", "property": "Bader charges", "method": {"name": "r²SCAN, with Bader's analysis of the density", "program": "our DFT code", "known_error": "In our tests on over 100 crystals, our DFT code's and VASP's mean charges of an element differed by 0.01 e in the median, and by about 0.3 e at most, in perchlorates, where our DFT code's match a calculation with all the electrons."}, "notes": ["Sites are numbered by element in the order of the structure's list, and are given only where an element's atoms differ by 0.05 e or more.", "A Bader charge is not an oxidation state: in a salt it's usually smaller, and in an alloy it also counts how the atoms share the space.", "Our own script averages the atoms' charges, and gives any maximum of the density on a bond between two like atoms of a non-metal or metalloid to those atoms.", "The values leave out spin–orbit coupling."], "caution": "The crystal's structure or ground state is in some doubt; see the notes after the results.", "values": {"mean_charges_e": {"Ca": 1.46, "Sc": 1.86, "Ta": 2.57, "N": -1.74}, "charges_of_unlike_sites_e": {"N1": -1.81, "N2": -1.72}, "mean_basin_volumes_Å3": {"Ca": 11.8, "Sc": 8.2, "Ta": 10.0, "N": 14.8}}, "structure": {"cell": {"a": 6.303, "c": 16.726}, "sites": [["Ca", "9d", 0.5, 0, 0.5], ["Sc", "3a", 0, 0, 0], ["Ta", "9e", 0.5, 0, 0], ["N", "6c", 0, 0, 0.2623], ["N", "18h", 0.1609, 0.8391, 0.6007]], "relaxed_in": "r²SCAN", "starting_structure": "a calculated one from the Alexandria database"}, "ground_state": {"method": "r²SCAN", "program": "our DFT code", "energy_above_hull_meV_per_atom": 83, "magnetic_order": "none"}, "notes_on_the_results": {"notes": ["The remaining notes are on the crystal's structure and ground state.", "In r²SCAN, a gap as narrow as this crystal's is often half the real one, or less."]}, "run_times": {"this_property": ["Our DFT code, r²SCAN single point with Bader charges (15 atoms, 6×6×6 k-mesh): 25 s on 4 vCPUs (AMD EPYC)."]}}